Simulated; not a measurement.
{"series": "cyclo[C(CHCH)CHCHCHCH]*, on the clean faces of conductors", "what_changes": "the face", "about": "These values are gathered from the members' own records, and the series may have further members that aren't given here. A pair of members is compared in the methods that have both. The methods disagree on it if two put it in opposite orders, each by more than any stated margin, and it's otherwise too close to tell if one is within that margin. Signs are counted likewise. A percentage is null where the mean size is within the margin. Agreement between methods doesn't show that they're right.", "quantities": [{"quantity": "the energy of 7 CH4(g) → cyclo[C(CHCH)CHCHCHCH]* + 11 H2(g), in eV", "methods_and_checks": ["Plane-wave PAW DFT. rev-vdW-DF2 made the structures and vibrations, from starts that learned potentials proposed, and r²SCAN+rVV10, optB88-vdW and RPBE are single points on those structures. optB88-vdW is close kin to rev-vdW-DF2, so their agreement shows little, and RPBE has no dispersion, so it binds large fragments too weakly. A star marks what is adsorbed. Each fragment is alone in its cell on a clean face, where a film that grows is crowded and rough. Energies are electronic, with no zero-point energy unless they say so. Against 9 binding energies of H, O and small molecules on Ru, Rh and Ir, derived from measurements, the mean absolute error was 0.33 eV (29% of the mean size) in rev-vdW-DF2, 0.49 (43%) in r²SCAN+rVV10, 0.33 (29%) in optB88-vdW and 0.29 (25%) in RPBE. In rev-vdW-DF2, all of them were too strong. RPBE's error is mostly that of NH₃ and two alkanes, which it binds too weakly or not at all. In rev-vdW-DF2, 7 differences between them of over 0.2 eV (0.61 on average) were 25% off, and 100% had the right sign. So rev-vdW-DF2 missed our pass mark (0.2 eV and 25%, with differences under 50% off and 85% right in sign). Trends between faces are barely tested. No measured case had a halogen, a precursor or a large ligand, or was on Mo or a compound."], "members": [{"member": "Co(0001)", "rev-vdW-DF2": 6.38, "r²SCAN+rVV10": 7.47, "optB88-vdW": 6.57, "RPBE": 9.27}, {"member": "CoAl(110)", "rev-vdW-DF2": 6.54, "r²SCAN+rVV10": 7.31, "optB88-vdW": 6.75, "RPBE": 9.02}, {"member": "Ir(111)", "rev-vdW-DF2": 5.56, "r²SCAN+rVV10": 6.11, "optB88-vdW": 5.79, "RPBE": 8.32}, {"member": "Ir(211)", "rev-vdW-DF2": 5.35, "r²SCAN+rVV10": 5.95, "optB88-vdW": 5.58, "RPBE": 7.98}, {"member": "Mo(110)", "rev-vdW-DF2": 4.8, "r²SCAN+rVV10": 5.52, "optB88-vdW": 4.99, "RPBE": 7.4}, {"member": "Ni(111)", "rev-vdW-DF2": 6.33, "r²SCAN+rVV10": 7.14, "optB88-vdW": 6.49, "RPBE": 9.14}, {"member": "NiSi(010)", "rev-vdW-DF2": 6.59, "r²SCAN+rVV10": 7.21, "optB88-vdW": 6.69, "RPBE": 9.02}, {"member": "Ni₂Al₃(10-11)", "rev-vdW-DF2": 6.48, "r²SCAN+rVV10": 7.41, "optB88-vdW": 6.38, "RPBE": 8.55}, {"member": "Rh(100)", "rev-vdW-DF2": 4.98, "r²SCAN+rVV10": 5.58, "optB88-vdW": 5.13, "RPBE": 7.72}, {"member": "Rh(111)", "rev-vdW-DF2": 5.53, "r²SCAN+rVV10": 6.14, "optB88-vdW": 5.7, "RPBE": 8.3}, {"member": "Rh(211)", "rev-vdW-DF2": 5.62, "r²SCAN+rVV10": 6.26, "optB88-vdW": 5.78, "RPBE": 8.32}, {"member": "Ru(0001)", "rev-vdW-DF2": 5.17, "r²SCAN+rVV10": 5.85, "optB88-vdW": 5.4, "RPBE": 7.96}, {"member": "Ru(10-11)", "rev-vdW-DF2": 4.93, "r²SCAN+rVV10": 5.6, "optB88-vdW": 5.14, "RPBE": 7.69}, {"member": "RuAl(100)", "rev-vdW-DF2": 7.21, "r²SCAN+rVV10": 8.43, "optB88-vdW": 7.06, "RPBE": 9.03}, {"member": "RuAl(110)", "rev-vdW-DF2": 6.03, "r²SCAN+rVV10": 6.84, "optB88-vdW": 6.24, "RPBE": 8.51}], "agreement": {"margin": 0.05, "all methods but RPBE": {"on_each_member's_sign": {"agree": 15, "disagree": 0}, "on_each_pair's_order": {"agree": 94, "disagree": 6, "too_close_to_tell": 5}}, "all methods": {"on_each_member's_sign": {"agree": 15, "disagree": 0}, "on_each_pair's_order": {"agree": 85, "disagree": 10, "too_close_to_tell": 10}}, "r²SCAN+rVV10 against rev-vdW-DF2": {"on_each_member's_sign": {"agree": 15, "disagree": 0}, "on_each_pair's_order": {"agree": 96, "disagree": 5, "too_close_to_tell": 4}, "mean_difference": 0.755, "mean_absolute_difference_as_percent_of_the_mean_size": 12.9, "mean_absolute_difference_in_changes_between_members_as_percent_of_their_mean_size": 24.3}, "optB88-vdW against rev-vdW-DF2": {"on_each_member's_sign": {"agree": 15, "disagree": 0}, "on_each_pair's_order": {"agree": 98, "disagree": 2, "too_close_to_tell": 5}, "mean_difference": 0.146, "mean_absolute_difference_as_percent_of_the_mean_size": 3.1, "mean_absolute_difference_in_changes_between_members_as_percent_of_their_mean_size": 12.9}, "RPBE against rev-vdW-DF2": {"on_each_member's_sign": {"agree": 15, "disagree": 0}, "on_each_pair's_order": {"agree": 87, "disagree": 8, "too_close_to_tell": 10}, "mean_difference": 2.58, "mean_absolute_difference_as_percent_of_the_mean_size": 44.3, "mean_absolute_difference_in_changes_between_members_as_percent_of_their_mean_size": 35.9}}}]}